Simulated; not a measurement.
{"formula": "Cu2HfTe3", "space_group": "C2/m", "property": "dielectric response", "method": {"name": "r²SCAN perturbation theory, at 0 K", "program": "dft"}, "notes": ["Our six compounds of Cu had electronic permittivities 15 to 38% too high.", "The indices and the reflectance, at normal incidence, hold well below the gap and above the vibrations, and the polarisability is by Clausius and Mossotti's relation. A single permittivity is a mean over directions, and the single index and the reflectance follow from the mean electronic permittivity. The principal indices are listed lowest first, and the birefringence is their spread.", "Tensors have x along a and y in the plane of a and b, and a Born tensor is that of the atom at its site's listed position, with a row for each direction of the field. An element's sites are numbered in the structure's order.", "The listed frequencies are harmonic, at Γ and transverse, with each degenerate set given once. Stability away from Γ wasn't calculated.", "The remaining notes are on the crystal's structure and ground state.", "The ground state's two gaps alone don't show whether spin–orbit coupling has inverted the bands.", "r²SCAN puts Cu's and Ag's filled d levels too high, so such a compound's gap is typically 0.6 to 1.1 eV too narrow, and can close."], "caution": "Some of these results are doubtful; see the notes after them.", "values": {"static_permittivity": 17.8, "electronic_permittivity": 13.8, "ionic_permittivity": 4.06, "refractive_index": 3.71, "principal_refractive_indices": [3.328, 3.582, 4.175], "birefringence": 0.847, "reflectance_below_the_gap": 0.331, "electronic_polarisability_Å3_per_formula_unit": 29.1, "static_permittivity_tensor": [[13.9, 0, 1.0], [0, 26.7, 0], [1.0, 0, 12.9]], "electronic_permittivity_tensor": [[12.2, 0, 0.8], [0, 17.4, 0], [0.8, 0, 11.7]], "born_charges_e": [{"site": "Cu1", "mean": 0.31, "tensor": [[0.6, 0, 0.17], [0, 0.09, 0], [0.09, 0, 0.23]]}, {"site": "Cu2", "mean": 0.76, "tensor": [[0.44, 0, -0.1], [0, 1.0, 0], [0.08, 0, 0.83]]}, {"site": "Hf", "mean": 3.88, "tensor": [[3.04, 0, 0.12], [0, 5.88, 0], [0.19, 0, 2.72]]}, {"site": "Te1", "mean": -1.79, "tensor": [[-1.35, 0, -0.79], [0, -3.08, 0], [-0.27, 0, -0.95]]}, {"site": "Te2", "mean": -2.23, "tensor": [[-1.55, 0, 0.19], [0, -3.29, 0], [-0.29, 0, -1.85]]}, {"site": "Te3", "mean": -0.92, "tensor": [[-1.17, 0, 0.41], [0, -0.61, 0], [0.19, 0, -0.98]]}], "infrared_active_frequencies_cm-1": [53, 58, 69, 96, 101, 114, 120, 129, 139, 152, 157, 160, 174, 186, 207], "permittivity_that_each_adds": [0.11, 0.04, 0.41, 0.02, 0.03, 1.29, 0.15, 1.28, 0.07, 0.17, 0.23, 0.01, 0.13, 0.05, 0.08], "other_optical_frequencies_cm-1": [41, 51, 62, 65, 89, 89, 107, 112, 129, 130, 133, 138, 149, 155, 159, 175, 190, 204], "highest_polar_longitudinal_frequency_cm-1": 209}, "structure": {"cell": {"a": 20.421, "b": 4.079, "c": 7.314, "beta": 98.89}, "sites": [["Cu", "4i", 0.0487, 0, 0.1492], ["Cu", "4i", 0.2859, 0, 0.5752], ["Hf", "4i", 0.3535, 0, 0.9469], ["Te", "4i", 0.0807, 0, 0.8226], ["Te", "4i", 0.2496, 0, 0.2176], ["Te", "4i", 0.4152, 0, 0.6389]], "relaxed_in": "r²SCAN", "starting_structure": "a measured one from the Crystallography Open Database"}, "ground_state": {"method": "r²SCAN", "program": "dft", "energy_above_hull_meV_per_atom": 0, "magnetic_order": "none"}, "notes_on_the_results": {"notes": ["The k-mesh may be coarse for the vibrations. It wasn't refined further, since a small error in their forces would change the static permittivity by under 4%.", "The least direct gap is only 0.42 eV in r²SCAN, whose gaps are usually too narrow, so the electronic permittivity and the figures that grow with it may be too large. In our tests r²SCAN's ε∞ was 7% above measurement in GaAs, but 29% in Cu₂O, whose band edge has d states.", "Of the 4.06 that the ions add to the mean permittivity, 1.29 comes from the vibration at 114 cm⁻¹ (kinetic energy 54% Te and 41% Cu), 1.28 from that at 129 cm⁻¹ (61% Te and 38% Hf) and 0.41 from that at 69 cm⁻¹ (38% Te, 31% Cu and 30% Hf). The lowest vibration that adds 0.1 or more is at 53 cm⁻¹ (53% Te and 47% Cu), and adds 0.11. The polar vibrations' mean frequency, weighted by what each adds and taken over inverse squares, is 107 cm⁻¹.", "The lowest optical vibration's kinetic energy is 52% Te, 29% Hf and 19% Cu, and the highest one's 44% Te, 30% Hf and 26% Cu.", "Spin–orbit coupling may invert the bands, and these values, which leave it out, could then be far off.", "With so narrow a gap the electronic permittivity can be far off.", "The structure's symmetry forbids piezoelectricity."], "on_the_method": {"known_error": "In our tests against measurements, in r²SCAN, electronic permittivities over 5, in transition metals' compounds, were typically 16% too high (12 crystals), and static ones under 20 in those compounds were 13% off (10, mostly measured at room temperature)."}}, "run_times": {"this_property": ["r²SCAN DFPT Γ-point phonons, permittivity and Born charges with their ground state (12 atoms, 135 k-points, 375-point k-mesh for the density and further k-points of its own for the field's response): 7.6 min on 16 vCPUs (AMD EPYC)."]}}